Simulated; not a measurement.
{"formula": "Zn3Al2Se6", "space_group": "R3", "property": "piezoelectric response", "method": {"name": "r²SCAN, from the Berry phases and stresses of strained cells, the Born charges and the vibrations at Γ, at 0 K", "program": "dft", "known_error": "In our tests of r²SCAN on three crystals like wurtzite, d₃₃ was 2 to 20% from the measured one, and a soft crystal's coefficients, or those whose electrons' and atoms' parts largely cancel, can be much further off."}, "notes": ["The coefficients are the independent ones of one domain, in Voigt's notation, with x along a and y in the plane of a and b. e is for a held strain, and d for a free crystal. Both change sign in the inverted crystal.", "The remaining notes are on the crystal's structure and ground state.", "The gap in r²SCAN is typically 20 to 30% too narrow, by our tests."], "caution": "Some of these results are doubtful; see the notes after them.", "values": {"largest_longitudinal_e_C_per_m2": 0.11, "largest_longitudinal_d_pC_per_N": 2.0, "largest_shear_d_pC_per_N": 3.4, "size_of_hydrostatic_d_pC_per_N": 1.4, "largest_longitudinal_g_mV_m_per_N": 25.8, "largest_thickness_coupling_k2_percent": 0.2, "largest_shear_thickness_coupling_k2_percent": 0.3, "largest_clamped_film_e31f_C_per_m2": 0.1, "largest_harvesting_figure_GPa": 0.13, "e_C_per_m2": {"e11": 0.05, "e14": 0.02, "e15": -0.07, "e22": 0.0, "e31": -0.09, "e33": 0.02}, "d_pC_per_N": {"d11": 0.9, "d14": 1.0, "d15": -2.8, "d22": 0.0, "d31": -1.0, "d33": 0.6}, "elastic_constants_GPa": {"C11": 77.9, "C12": 30.3, "C13": 23.9, "C33": 107, "C44": 23.3, "C14": 0.1, "C15": -0.2}}, "structure": {"cell": {"a": 6.871, "c": 19.322}, "sites": [["Zn", "9b", 0.0058, 0.3153, 0], ["Al", "3a", 0, 0, 0.1646], ["Al", "3a", 0, 0, 0.501], ["Se", "3a", 0, 0, 0.29], ["Se", "3a", 0, 0, 0.6267], ["Se", "3a", 0, 0, 0.9476], ["Se", "9b", 0.0031, 0.3348, 0.1273]], "relaxed_in": "r²SCAN", "starting_structure": "a calculated one, made by putting other elements into a structure from the Materials Project or the Crystallography Open Database and relaxing it with the learned potential PET-OMat"}, "ground_state": {"method": "r²SCAN", "program": "dft", "energy_above_hull_meV_per_atom": 21, "magnetic_order": "none"}, "notes_on_the_results": {"notes": ["The longitudinal e is largest in size along (x, y, z) = (−0.88, 0.00, 0.48), at −0.11 C/m². Of that, +0.22 comes from the electrons with the atoms held, and −0.33 from the atoms' shifts, to which the vibration at 339 cm⁻¹ (76% Al and 24% Se, by kinetic energy) gives −0.26.", "A plate's most nearly longitudinal thickness vibration has a coupling k² of up to 0.2%, with the plate's normal along (x, y, z) = (−0.89, 0.00, 0.46). Along it, the static permittivity with the cell held is 8.7, and the stiffness against stretching is 77 GPa. A shear thickness vibration's k² is up to 0.3%, with the normal along (x, y, z) = (−0.05, 0.99, 0.12). Its motion is along (x, y, z) = (0.64, −0.05, 0.77), with an e of 0.08 C/m² in size and a stiffness at zero field of 24.0 GPa. The static permittivity along that normal is 8.6.", "In a film that its substrate holds in the plane, the transverse coefficient e₃₁,f, which is the charge on its faces for a stretch in the plane, is up to 0.10 C/m² in size, with the film's normal along (x, y, z) = (0.11, 0.00, 0.99). With that normal, e₃₁,f is −0.10 C/m² for a stretch along (x, y, z) = (0.02, 1.00, 0.00), against −0.09 for one across that. Of the −0.10, +0.43 comes from the electrons with the atoms held, and −0.53 from the atoms' shifts. The harvesting figure e₃₁,f²/ε is up to 0.13 GPa, with the normal along (x, y, z) = (0.11, 0.00, 0.99), where the film's relative permittivity is 9.2.", "In size, the largest longitudinal d is 2.0 pC/N, along (x, y, z) = (−0.89, 0.00, 0.45). The largest voltage coefficient g of a plate with electrodes on its faces, which is d over the free crystal's permittivity, both along its normal, is 25.8 mV m/N, along (x, y, z) = (−0.90, 0.00, 0.44). The largest shear coefficient of any cut is 3.4 pC/N in size, with the field along (x, y, z) = (0.00, 1.00, 0.03), and the shear in a plane that contains the field. The hydrostatic coefficient, which is the polarisation that an equal pressure on all sides gives, is 1.4 pC/N in size. For a field along the polar axis, in whichever sense gives the larger result, the least of the three principal strain coefficients is −0.6 pC/N. That is no further from zero than its error of 0.8 pC/N, so its sign isn't settled."]}, "run_times": {"this_property": ["r²SCAN DFPT Γ-point phonons, permittivity and Born charges with their ground state (11 atoms, 4×4×4 k-mesh, further k-points of its own for the field's response): 62 s on 16 vCPUs (AMD EPYC).", "r²SCAN single point with Berry-phase polarisation, 5 runs (11 atoms, 4×4×4 k-mesh): 13 to 27 s each on 4 vCPUs (AMD EPYC), summing to 1.9 min.", "Together these used 24 vCPU-minutes."]}}